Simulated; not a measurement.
{"material": "amorphous Nb₄₅Ta₃₃Hf₂₂ oxide", "nominal_atomic_percent": {"Hf": 6.49, "Nb": 13.27, "O": 70.5, "Ta": 9.73}, "how_its_cells_were_made": "The learned potential PET-MAD-S 1.6 cooled 6 melts of about 100 atoms (starting temperature 4200 to 4500 K) at 91 to 99 K/ps, with its pressure corrected to DFT's, to 45% of their starting temperature, and then to 300 K in a few ps. VASP, in r²SCAN+rVV10 without spin, then relaxed each glass's atoms and volume at 0 K. Springs kept the hot anions from pairing. So fast a quench leaves more disorder than a real glass has, and the composition may really crystallise or unmix.", "cell": "Number 1 of 6. One cell's values scatter about the glass's.", "atoms_in_the_cell": {"Hf": 6, "Nb": 14, "O": 72, "Ta": 10}, "structure": {"method": "A learned potential's quench, last relaxed in r²SCAN+rVV10 by our DFT code.", "cubic_cell_side_angstrom": 11.492, "positions_angstrom": {"Hf": [[3.0, 11.37, 5.31], [9.22, 0.06, 6.28], [1.89, 8.61, 2.75], [3.22, 7.42, 8.44], [7.98, 7.28, 8.05], [10.46, 0.73, 1.13]], "Nb": [[4.62, 2.75, 1.0], [3.32, 6.59, 4.66], [7.72, 1.71, 3.26], [5.41, 6.42, 10.35], [0.42, 1.45, 7.18], [6.66, 0.12, 0.73], [9.31, 9.2, 11.19], [10.2, 4.6, 8.8], [3.65, 10.44, 8.61], [0.45, 7.22, 11.17], [3.35, 11.41, 0.61], [0.31, 6.22, 5.96], [2.69, 3.38, 5.08], [0.71, 1.89, 10.34]], "O": [[10.54, 10.35, 0.56], [3.27, 1.65, 4.61], [3.09, 10.51, 10.47], [3.15, 10.21, 2.12], [5.34, 4.11, 2.21], [7.35, 0.46, 10.57], [4.59, 8.0, 9.94], [9.79, 8.21, 7.76], [6.46, 8.52, 3.31], [11.22, 0.5, 3.0], [10.13, 7.42, 0.55], [7.8, 9.81, 0.54], [5.38, 6.31, 4.6], [3.49, 1.46, 1.83], [6.34, 2.6, 4.16], [11.19, 5.07, 2.73], [11.07, 2.89, 8.58], [7.68, 0.2, 7.47], [4.44, 3.61, 10.86], [5.22, 10.25, 0.94], [0.02, 2.68, 1.1], [8.97, 5.4, 7.73], [1.5, 8.2, 0.83], [1.49, 3.25, 3.58], [10.47, 1.37, 10.7], [3.2, 0.13, 7.24], [4.49, 3.78, 5.62], [11.29, 8.61, 9.95], [3.8, 8.06, 3.45], [10.32, 5.53, 5.1], [0.11, 5.56, 7.66], [1.61, 3.55, 10.23], [4.29, 9.02, 7.68], [1.89, 9.03, 8.44], [10.21, 1.73, 6.43], [1.84, 5.16, 5.61], [1.24, 0.88, 8.83], [8.31, 0.67, 4.63], [8.94, 5.12, 1.48], [1.53, 7.07, 4.06], [6.45, 11.25, 2.84], [8.96, 3.13, 3.34], [1.58, 0.77, 0.11], [6.92, 6.19, 0.05], [1.84, 6.63, 9.91], [4.61, 10.49, 4.58], [8.76, 4.37, 10.17], [5.34, 11.11, 9.06], [1.19, 5.53, 0.59], [4.05, 6.08, 0.3], [7.58, 7.58, 6.04], [2.82, 3.82, 1.16], [4.88, 0.95, 11.4], [3.35, 6.96, 6.47], [7.39, 5.09, 4.14], [10.01, 10.12, 5.15], [11.47, 9.19, 2.93], [3.5, 4.89, 3.74], [1.63, 2.73, 6.58], [8.59, 7.53, 10.09], [6.45, 6.22, 8.79], [10.89, 10.87, 7.59], [6.45, 1.95, 1.52], [9.02, 10.22, 9.65], [3.92, 5.55, 9.26], [0.48, 8.07, 6.44], [8.84, 6.95, 3.43], [7.01, 9.03, 8.39], [0.91, 0.33, 5.64], [1.87, 9.95, 4.39], [10.72, 5.77, 10.23], [8.56, 0.77, 1.64]], "Ta": [[1.02, 3.97, 1.91], [5.53, 4.35, 4.05], [0.01, 10.58, 4.15], [7.23, 10.76, 8.97], [9.4, 5.08, 3.32], [11.38, 9.09, 8.03], [7.2, 7.11, 4.34], [5.17, 9.85, 2.94], [2.82, 4.98, 10.89], [8.79, 5.91, 11.26]]}}, "density": {"method": "The volume that VASP's r²SCAN+rVV10 gave after the learned potential's quench.", "known_error": "It was 4% from the measured density (root mean square) in 45 oxide glasses and dense films.", "g_per_cm3": 5.83}, "thermal_conductivity": {"method": "Calculated by the harmonic theory of Allen and Feldman, in r²SCAN+rVV10 without spin, by our plane-wave PAW DFT code. That relaxed the cell's atoms again at its volume, to 0.003 eV/Å, and found its force constants by perturbation theory, at 500 eV and Γ. They were interpolated to 4×4×4 wavevectors, with the long-ranged forces of the Born charges. A mode's diffusivity sums its couplings to the others by the heat flux, and we gave that sum's delta function a Gaussian's standard deviation of 1.1 meV, which is four spacings of the lower half of the modes. The modes have Bose–Einstein statistics, and the structure is frozen at every temperature. Anharmonicity, the long free paths of sound waves, any electrons' heat and a film's interfaces are left out.", "known_error": "It usually reads low, and it failed its check on films. For about 55 bulk oxide glasses at room temperature, it gave a median 0.8 of the measured value, and 0.65 to 1.1 for eight in ten. About a quarter of those were measured as diffusivities, which we multiplied by our own heat capacities. For 19 oxide and nitride films the median was 0.8 too, but that range was 0.5 to 1.6, and it predicted the changes between one laboratory's films no better than assuming none. In–Zn and In–Ga–Zn oxides read 0.45 to 0.75, and no oxide of Hf or Zr could be checked. Other temperatures are nearly unchecked, and the cold values can be much lower still, as Si₃N₄'s was at 100 K.", "at_300_k_w_per_m_k": 0.629, "along_x_y_and_z_at_300_k_w_per_m_k": [0.654, 0.602, 0.632], "by_temperature_w_per_m_k": {"100 K": 0.339, "150 K": 0.449, "200 K": 0.527, "250 K": 0.586, "300 K": 0.629, "400 K": 0.687, "500 K": 0.72, "600 K": 0.741}}, "dielectric_response": {"method": "Perturbation theory in r²SCAN+rVV10 by our DFT code, on a shifted 2×2×2 mesh, with the ions' part from the harmonic modes at Γ. One soft mode can dominate that part in a cell.", "known_error": "These weren't themselves checked against measurements. In 356 oxide cells both constants were a median 2% above those of a method in VASP, whose static constant erred by about 25% against measured oxides. That one was 1.6 to 1.8 times too high for five of nine films with much La or Zr, and only 0.4 to 0.6 of the four highest measured constants, those of Nb₂O₅, SrTa₂O₆, LaLuO₃ and a bismuth borate.", "electronic_dielectric_constant": 4.14, "static_dielectric_constant": 18.1, "mean_born_charges_e": {"Hf": 5.37, "Nb": 5.91, "O": -2.42, "Ta": 5.92}}, "run_times": ["r²SCAN+rVV10 relaxation, perturbation theory with a field and Allen–Feldman sums in our DFT code (102 atoms): 705 s on 16 vCPUs (AMD EPYC)."]}